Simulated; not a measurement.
{"formula": "BaMg2Sb2", "space_group": "P-3m1", "property": "surface energy and band edges", "of": {"face": "(0 0 0 1)", "termination": "Mg, with Sb at 0.88 Å beneath it as cut"}, "method": {"name": "r²SCAN+rVV10 on a slab, with HSE06 for the band edges that are marked so", "program": "dft", "known_error": "In our tests on ten faces, ionisation energies were on average 0.4 eV off in HSE06 and 0.8 in r²SCAN, and up to 1.1 and 1.7 too low (MgO), and seven faces' affinities 0.3 and 0.4 eV off on average, and up to 0.9 and 1.2; the surface energy is untested."}, "notes": ["The cut breaks 10.1 Mg–Sb (2.89 Å) bonds per nm², besides 15.2 Mg–Mg (3.41 Å) contacts, for the two new faces together.", "The slab is bare and stoichiometric. A learned potential (PET-OMat) chose its cut and starting positions, from which r²SCAN+rVV10 relaxed it, with its middle held. A reconstruction may have been missed.", "The remaining notes are on the crystal's structure and ground state.", "Without spin–orbit coupling, a narrow gap in r²SCAN+rVV10 of a compound of Sb, Te, Hg or Tl can be too wide as well as too narrow.", "With spin–orbit coupling a gap in r²SCAN+rVV10 is usually too narrow, so it needn't be nearer the real one than the gap without."], "caution": "The crystal's structure or ground state is in some doubt; see the notes after the results.", "structure": {"cell": {"a": 4.773, "c": 8.145}, "sites": [["Ba", "1a", 0, 0, 0], ["Mg", "2d", "1/3", "2/3", 0.3764], ["Sb", "2d", "1/3", "2/3", 0.7316]], "relaxed_in": "r²SCAN+rVV10", "starting_structure": "a measured one from the Crystallography Open Database", "slab": {"atoms": 15, "thickness_A": 24.4, "surface_cell": {"a": 4.77, "b": 4.77, "gamma": 120.0}}}, "values": {"surface_energy_J_per_m2": 0.66, "ionisation_energy_eV": 4.14, "electron_affinity_eV": 2.98, "ionisation_energy_hse06_eV": 4.21, "electron_affinity_hse06_eV": 2.85, "gap_at_face_eV": 1.16, "tensile_surface_stress_averaged_over_directions_N_per_m": 0.4, "outer_atoms_move_out_from_slab_middle_A": {"Mg": -0.23}}, "ground_state": {"method": "r²SCAN+rVV10", "program": "dft", "energy_above_hull_meV_per_atom": 0, "magnetic_order": "none"}, "notes_on_the_results": {"notes": ["The values leave out spin–orbit coupling, which takes the crystal's gap from 1.16 to 0.95 eV, and can move both band edges.", "Another cut of this face gives 0.87 J/m².", "The remaining notes are on the crystal's structure and ground state.", "Learned potentials relaxed some other structures of this formula and put them higher, and DFT didn't calculate them, so one may still be lower."]}, "run_times": {"this_property": ["The learned potential PET-OMat, first guess at the structure, which DFT may not use (5 atoms): 15 s on 4 vCPUs (AMD EPYC).", "The learned potential PET-OMat, screening and relaxations of candidate slabs, 3 runs (at most 128 atoms): from 27 s (1 face) to 92 s (12 faces) on 16 vCPUs, summing to 2.5 min.", "r²SCAN+rVV10 relaxation in a fixed cell, 7 runs (cell with vacuum): from 8 s (15 atoms, 16 k-points, 2 steps) to 51 s (60 atoms, 4 k-points, 5 steps) on 16 vCPUs (AMD EPYC), summing to 3.4 min.", "r²SCAN+rVV10 relaxation in a fixed cell (10 atoms, 16 k-points, cell with vacuum, 4 steps): 14 s on 4 vCPUs (AMD EPYC).", "r²SCAN+rVV10 single point, 8 runs: from 7 s (10 atoms, 120 k-points) to 39 s (60 atoms, 9 k-points, cell with vacuum) on 16 vCPUs (AMD EPYC), summing to 2.7 min.", "r²SCAN+rVV10 single point, 8 runs: from 5 s (5 atoms, 75 k-points) to 18 s (20 atoms, 8 k-points, cell with vacuum) on 4 vCPUs (AMD EPYC), summing to 85 s.", "r²SCAN+rVV10 single point with band energies, 4 runs (cell with vacuum): from 9 s (15 atoms, 25 k-points, bands at 12 k-points) to 81 s (60 atoms, 9 k-points, bands at 14 k-points) on 16 vCPUs (AMD EPYC), summing to 3.0 min.", "r²SCAN+rVV10 single point with band energies, 2 runs (5 atoms, bands at 1 k-point): 6 s (75 k-points) and 8 s (144 k-points) on 4 vCPUs (AMD EPYC).", "HSE06 single point with band energies (5 atoms, 144 k-points, bands at 2 k-points): 19 s on 16 vCPUs (AMD EPYC).", "HSE06 single point, 4 runs (cell with vacuum): from 26 s (10 atoms, 9 k-points) to 32 min (40 atoms, 4 k-points) on 16 vCPUs (AMD EPYC), summing to 47 min.", "Together these used 16 vCPU-hours.", "These runs were for 4 cuts of its faces together."]}}